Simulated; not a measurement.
{"formula": "ScNbW4", "space_group": "F-43m", "property": "electric field gradients and quadrupole couplings", "method": {"name": "r²SCAN", "program": "dft", "known_error": "In our tests on 74 crystals, 83 quadrupole couplings of various elements lay typically 10% from the measured ones, and within 25% four times in five, though small ones can be far off."}, "notes": ["The gradients are for atoms at rest. Vzz is the tensor's principal value of largest size.", "Spin–orbit coupling is left out, which can move the gradients at and beside W. In our tests it moved some heavy elements' by next to nothing, and Bi's in Bi₂Se₃ by over half.", "We haven't compared a gradient at W with measurement, so the known error doesn't cover it."], "caution": "Some of these results are doubtful; see the notes after them.", "values": {"sites": {"Sc": {"Vzz_1e21_V_per_m2": 0.0}, "Nb": {"Vzz_1e21_V_per_m2": 0.0}, "W": {"Vzz_1e21_V_per_m2": -14.2, "asymmetry": 0.0, "Vzz_axis": "along ⟨111⟩"}}}, "structure": {"cell": {"a": 7.534}, "sites": [["Sc", "4a", 0, 0, 0], ["Nb", "4c", 0.25, 0.25, 0.25], ["W", "16e", 0.6251, 0.6251, 0.6251]], "relaxed_in": "r²SCAN", "starting_structure": "a calculated one from the Alexandria database"}, "ground_state": {"method": "r²SCAN", "program": "dft", "energy_above_hull_meV_per_atom": 59, "magnetic_order": "none"}, "notes_on_the_results": {"notes": ["At W, a coarser mesh of k-points changes the gradient by 7%.", "Among the atoms of W, Vzz lies along 4 different directions.", "By Löwdin's projections, W's d orbitals hold 5.08 electrons, and dxy + dx²−y² − (dxz + dyz)/2 − dz² is −0.08, with z along the axis of Vzz. These counts move charge from anions to cations, so they compare only between sites with like neighbours, and to about 0.03 electron. A positive imbalance makes Vzz more positive, but uneven p orbitals, which aren't counted, often outweigh it."]}, "run_times": {"this_property": ["r²SCAN single point with electric field gradients, 2 runs (6 atoms): 10 s (12×12×12 k-mesh) and 21 s (16×16×16 k-mesh) on 4 vCPUs (AMD EPYC).", "r²SCAN single point (6 atoms, 1,024 k-points): 9 s on 4 vCPUs (AMD EPYC).", "Together these used 2.7 vCPU-minutes."]}}